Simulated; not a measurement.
{"material": "amorphous SiO₂/largely crystalline HfO₂ with an oxide layer of 50% Al and 50% Y", "family": "dipole layers between amorphous silica and largely crystalline hafnia", "design": {"dopant": "Y", "codopant": "Al", "share": 50}, "added_cations_1e14_per_cm2": {"Al": 3.63, "Y": 3.63}, "method": "Learned potentials made this structure. NEP89 quenched the two films, and PET-MAD relaxed them, and then, with every mass set to 25 u, melted the middle of the stack at 5000 K, held it at 3200 K for 4.5 ps, cooled it to 1400 K in 9 ps and then to 100 K, and relaxed it. r²SCAN at 500 eV (PAW, Γ point, dipole correction) then relaxed it for up to 12 steps, towards 0.12 eV/Å. Atoms tagged 0 stayed where the potentials put them, and those tagged 2 moved as one body. The undoped stacks' and crystalline oxides' values were calculated beforehand in the DFT code, with the same PAW files. A threshold shift is the vacuum step of a blank, which is the same stack with a layer of HfO₂, less this stack's.", "check_against_measurements": "This method missed its check: for six elements, differences between mean shifts were 0.32 V off, where 0.25 was allowed and predicting no change gives 0.44. That supports a large change's direction, and not its size. The other quantities are unchecked. Measured with Al alone, in other stacks: +40 mV for each 10¹⁴/cm² (Suarez-Segovia et al., IEEE Electron Device Letters), and +0.12 V for 0.56 nm of its oxide (Zheng et al., IEEE Transactions on Electron Devices, 2022). Measured with Y alone, in other stacks: −0.14 V for 0.1 nm of its oxide, and −0.22 V for 0.7 nm (Zheng et al., IEEE Transactions on Electron Devices, 2022).", "limits": "There is no silicon channel, gate metal or fixed charge, and the layer was put at the interface by hand. The potentials have no explicit long-range electrostatics. PET-MAD's energies favour large dipoles more than r²SCAN's do, so it probably exaggerates differences between layers. The slab's free faces can set its gap. The melt's height is fixed by an assumed volume for each oxide, which the added thickness mostly repeats.", "note": "This is one small glass. Its step scatters from glass to glass by 0.6 to 1.2 V, depending on the layer, so only the mean of many is a prediction. A state's shares are as the DFT code divides it among the atoms, and another division would give other shares.", "zero_of_the_shifts": "The blank only adds HfO₂ to HfO₂, which should shift nothing, yet its vacuum step lies 0.26 ± 0.05 V from that of the stack with no layer, for an unknown cause. So the zero of these shifts is unsure by about that much, and those from the blank were mostly more negative than the measured ones. This layer's mean shift is negative from the blank and positive from the stack with no layer, so the calculation doesn't show which way it moves a threshold.", "threshold_shift_of_all_cells_V": {"mean": -0.181, "standard_error": 0.07, "cells": 128, "mean_from_the_stack_with_no_layer": 0.084}, "r2SCAN": {"vacuum_step_hafnia_less_silica_eV": 0.435, "slab_gap_eV": 3.332, "highest_filled_state_shares": {"O": 0.95, "Si": 0.0, "Hf": 0.02, "Y": 0.02, "Al": 0.01}, "lowest_empty_state_shares": {"O": 0.68, "Si": 0.31, "Hf": 0.0, "Y": 0.0, "Al": 0.0}, "threshold_shift_V": -1.818, "largest_force_left_eV_per_angstrom": 0.096, "dopants": {"Al": {"effective_coordination_number": 3.93, "oxygen_bond_angstrom": 1.789, "share_of_its_oxygens_on_Si": 0.21, "share_of_its_oxygens_on_Hf": 0.57}, "Y": {"effective_coordination_number": 5.48, "oxygen_bond_angstrom": 2.265, "share_of_its_oxygens_on_Si": 0.26, "share_of_its_oxygens_on_Hf": 0.68}}, "Si_O_Si_bridges": 44, "oxygens_on_one_Si": 7, "O_O_bonds": 0}, "structure_from_the_learned_potentials": {"cell_angstrom": [10.5, 10.5, 29.0], "elements": "O O O O O O O O Si O Si O O O Si O Si O O Si O Si O O Si Si Si O O O Si O O O Si O Si O O O Si O O O O O O O O Si Si Si Si O Si O O O O Si O O Si O Si O Si O O O Si Si Hf O O Hf Hf O O O O Hf O O O O O Hf O Hf O O O O Hf O O Hf O Hf O Hf O O O O O O Hf O O O O Hf Hf Hf O Hf O O Hf O O O Hf O Hf O O O Hf Hf O O Hf O Hf O O O Hf O Hf O O O O O Y Al Al O O Al O O O O Y Y O Y Al O", "tags": "00101010110110110010100000011110010101010110100010100010111100111010101121212222121221211112112121121212221122221211212211212212212211211112121111111111111111111111", "positions_angstrom": [[5.346, 7.885, 5.566], [6.791, 5.822, 5.967], [5.42, 8.498, 11.977], [0.037, 2.566, 6.782], [6.617, 8.291, 14.197], [3.437, 4.273, 8.201], [9.708, 3.701, 11.629], [1.665, 0.792, 5.814], [3.966, 8.991, 11.488], [7.626, 4.662, 10.281], [1.586, 2.216, 6.576], [7.998, 8.027, 11.942], [0.364, 8.605, 11.024], [2.336, 8.826, 7.312], [7.943, 0.622, 9.64], [1.591, 3.376, 10.349], [7.77, 0.373, 6.415], [4.191, 5.452, 5.943], [4.787, 2.403, 13.648], [1.474, 7.513, 7.789], [4.327, 9.383, 17.895], [8.383, 5.905, 6.236], [7.542, 0.557, 8.01], [5.347, 9.317, 7.763], [9.937, 8.491, 6.026], [5.214, 8.133, 8.877], [2.143, 9.734, 5.951], [2.428, 4.615, 15.96], [6.297, 7.367, 16.415], [4.078, 8.787, 9.853], [10.48, 10.186, 11.056], [5.153, 6.782, 7.962], [8.458, 3.424, 8.102], [2.436, 2.033, 12.731], [2.932, 2.97, 9.016], [3.833, 10.496, 12.153], [5.375, 6.476, 6.365], [7.928, 2.064, 10.41], [8.534, 5.994, 7.861], [2.724, 7.968, 11.811], [9.028, 3.075, 6.604], [7.127, 3.493, 12.594], [10.12, 4.946, 9.405], [8.937, 9.77, 6.116], [1.0, 5.889, 11.416], [9.098, 7.178, 5.49], [3.725, 9.862, 5.51], [1.899, 6.135, 7.009], [9.449, 0.008, 9.846], [8.52, 4.809, 8.972], [6.784, 8.655, 11.098], [2.922, 4.879, 6.77], [5.168, 9.394, 6.134], [10.449, 7.977, 7.481], [10.0, 10.02, 14.078], [0.84, 8.941, 5.247], [6.543, 7.811, 9.737], [1.284, 0.661, 10.739], [9.912, 0.052, 12.52], [2.194, 1.905, 11.169], [6.382, 10.398, 5.701], [2.355, 1.893, 7.963], [1.463, 7.416, 10.926], [3.57, 2.126, 10.225], [8.044, 3.425, 11.326], [8.192, 1.866, 5.907], [3.772, 1.174, 13.375], [2.261, 3.598, 5.978], [1.778, 7.221, 9.345], [8.988, 4.465, 5.752], [0.313, 4.542, 10.782], [7.992, 7.678, 13.546], [4.025, 2.383, 23.328], [8.325, 6.22, 14.035], [2.736, 4.136, 23.698], [2.269, 9.39, 15.892], [1.36, 4.135, 22.228], [0.238, 9.386, 21.931], [8.017, 5.879, 21.737], [8.012, 9.38, 21.736], [6.844, 9.253, 18.235], [4.022, 9.383, 23.328], [6.573, 5.564, 18.199], [5.491, 5.884, 21.93], [5.176, 7.634, 23.749], [6.934, 4.107, 20.204], [2.764, 9.384, 21.745], [5.476, 7.573, 18.337], [9.439, 4.027, 16.241], [0.03, 4.166, 17.859], [4.216, 4.153, 19.414], [7.982, 7.632, 23.689], [6.858, 0.662, 19.987], [5.488, 5.532, 14.25], [1.359, 7.636, 22.23], [9.387, 7.65, 19.838], [2.731, 0.634, 23.699], [3.071, 9.383, 19.627], [1.26, 5.758, 18.27], [4.028, 5.883, 23.326], [9.538, 9.392, 17.812], [6.611, 4.135, 22.223], [4.137, 0.637, 19.848], [10.422, 7.636, 23.753], [5.178, 4.134, 23.75], [2.734, 7.636, 23.701], [3.667, 7.637, 15.286], [1.787, 4.116, 20.185], [9.27, 9.383, 23.32], [2.768, 5.887, 21.744], [0.24, 2.386, 21.932], [5.486, 9.386, 21.933], [4.129, 7.637, 19.913], [9.272, 2.385, 23.321], [5.558, 0.624, 18.249], [0.407, 0.618, 18.29], [5.174, 0.635, 23.752], [2.954, 2.437, 19.568], [7.98, 0.636, 23.685], [10.421, 0.635, 23.749], [0.334, 7.625, 18.288], [6.824, 7.51, 20.026], [7.983, 4.137, 23.698], [9.228, 6.23, 17.755], [6.604, 0.636, 22.22], [8.014, 2.393, 21.737], [8.296, 9.367, 19.641], [0.243, 5.887, 21.936], [10.425, 4.133, 23.751], [1.584, 7.618, 20.021], [1.357, 0.635, 22.228], [9.272, 5.883, 23.323], [4.096, 2.031, 17.747], [9.341, 4.144, 19.483], [6.606, 7.635, 22.219], [1.007, 9.58, 14.398], [2.855, 5.858, 19.587], [9.438, 2.051, 17.919], [1.393, 7.567, 16.416], [2.766, 2.382, 21.746], [8.176, 5.925, 19.576], [5.488, 2.386, 21.932], [8.248, 2.299, 19.64], [1.604, 0.71, 19.973], [9.412, 0.55, 19.88], [6.793, 3.601, 15.39], [1.474, 2.648, 18.076], [1.643, 9.341, 18.14], [7.654, 9.284, 16.141], [5.93, 3.838, 13.879], [2.733, 6.319, 16.298], [1.436, 0.671, 16.495], [3.805, 6.396, 17.76], [5.857, 4.048, 18.806], [9.178, 0.488, 15.072], [6.974, 10.183, 10.564], [6.735, 2.585, 18.211], [3.421, 0.488, 14.788], [8.128, 2.145, 16.101], [7.754, 5.474, 15.98], [6.57, 0.572, 16.435], [2.756, 2.484, 16.129], [5.332, 7.161, 14.867], [9.109, 8.649, 14.267]]}, "structure_after_r2SCAN": {"cell_angstrom": [10.5, 10.5, 29.0], "elements": "O O O O O O O O Si O Si O O O Si O Si O O Si O Si O O Si Si Si O O O Si O O O Si O Si O O O Si O O O O O O O O Si Si Si Si O Si O O O O Si O O Si O Si O Si O O O Si Si Hf O O Hf Hf O O O O Hf O O O O O Hf O Hf O O O O Hf O O Hf O Hf O Hf O O O O O O Hf O O O O Hf Hf Hf O Hf O O Hf O O O Hf O Hf O O O Hf Hf O O Hf O Hf O O O Hf O Hf O O O O O Y Al Al O O Al O O O O Y Y O Y Al O", "tags": "00101010110110110010100000011110010101010110100010100010111100111010101121212222121221211112112121121212221122221211212211212212212211211112121111111111111111111111", "positions_angstrom": [[5.346, 7.885, 5.566], [6.791, 5.822, 5.967], [5.501, 8.381, 11.918], [0.037, 2.566, 6.782], [6.823, 7.986, 14.034], [3.437, 4.273, 8.201], [9.774, 3.609, 11.581], [1.665, 0.792, 5.814], [4.032, 8.85, 11.462], [7.669, 4.611, 10.301], [1.586, 2.216, 6.576], [8.102, 7.819, 11.763], [0.457, 8.529, 10.946], [2.336, 8.826, 7.312], [8.017, 0.547, 9.62], [1.637, 3.319, 10.315], [7.77, 0.373, 6.415], [4.191, 5.452, 5.943], [4.904, 2.177, 13.595], [1.474, 7.513, 7.789], [4.689, 8.937, 17.738], [8.383, 5.905, 6.236], [7.542, 0.557, 8.01], [5.347, 9.317, 7.763], [9.937, 8.491, 6.026], [5.214, 8.133, 8.877], [2.143, 9.734, 5.951], [2.652, 4.197, 15.812], [6.623, 6.954, 16.22], [4.067, 8.72, 9.832], [10.576, 10.105, 10.972], [5.153, 6.782, 7.962], [8.458, 3.424, 8.102], [2.549, 1.866, 12.69], [2.932, 2.97, 9.016], [3.915, 10.386, 11.99], [5.375, 6.476, 6.365], [8.029, 2.001, 10.323], [8.534, 5.994, 7.861], [2.811, 7.814, 11.789], [9.028, 3.075, 6.604], [7.214, 3.246, 12.531], [10.136, 4.908, 9.384], [8.937, 9.77, 6.116], [1.047, 5.81, 11.382], [9.098, 7.178, 5.49], [3.725, 9.862, 5.51], [1.899, 6.135, 7.009], [9.526, -0.076, 9.773], [8.52, 4.809, 8.972], [6.874, 8.562, 11.053], [2.922, 4.879, 6.77], [5.168, 9.394, 6.134], [10.449, 7.977, 7.481], [10.232, 9.701, 13.941], [0.84, 8.941, 5.247], [6.582, 7.808, 9.654], [1.357, 0.603, 10.642], [10.056, -0.078, 12.459], [2.289, 1.806, 11.13], [6.382, 10.398, 5.701], [2.355, 1.893, 7.963], [1.53, 7.322, 10.902], [3.632, 2.1, 10.175], [8.129, 3.326, 11.28], [8.192, 1.866, 5.907], [3.899, 0.964, 13.274], [2.261, 3.598, 5.978], [1.828, 7.154, 9.314], [8.988, 4.465, 5.752], [0.352, 4.477, 10.747], [8.174, 7.379, 13.349], [4.454, 1.921, 23.135], [8.497, 5.904, 13.792], [3.165, 3.674, 23.505], [2.499, 8.957, 15.711], [1.788, 3.673, 22.036], [0.666, 8.923, 21.739], [8.446, 5.416, 21.545], [8.44, 8.918, 21.544], [7.193, 8.815, 18.058], [4.45, 8.921, 23.136], [6.952, 5.138, 18.009], [5.919, 5.422, 21.738], [5.604, 7.171, 23.557], [7.328, 3.656, 19.998], [3.192, 8.921, 21.553], [5.839, 7.132, 18.168], [9.735, 3.608, 16.022], [0.378, 3.74, 17.622], [4.597, 3.711, 19.182], [8.41, 7.17, 23.497], [7.259, 0.216, 19.79], [5.576, 5.24, 14.053], [1.787, 7.174, 22.037], [9.776, 7.194, 19.666], [3.159, 0.171, 23.507], [3.434, 8.927, 19.431], [1.608, 5.322, 18.099], [4.456, 5.421, 23.133], [9.886, 8.945, 17.646], [7.039, 3.672, 22.03], [4.528, 0.179, 19.694], [10.851, 7.174, 23.561], [5.606, 3.672, 23.558], [3.162, 7.174, 23.509], [3.922, 7.316, 15.143], [2.197, 3.663, 19.992], [9.699, 8.921, 23.128], [3.196, 5.425, 21.552], [0.668, 1.923, 21.739], [5.915, 8.923, 21.74], [4.518, 7.172, 19.726], [9.701, 1.922, 23.129], [5.9, 0.169, 18.108], [0.74, 0.185, 18.11], [5.602, 0.172, 23.56], [3.318, 1.982, 19.387], [8.409, 0.174, 23.493], [10.849, 0.172, 23.557], [0.691, 7.184, 18.127], [7.225, 7.066, 19.831], [8.412, 3.674, 23.506], [9.587, 5.797, 17.558], [7.032, 0.173, 22.028], [8.442, 1.93, 21.545], [8.672, 8.921, 19.453], [0.671, 5.424, 21.744], [10.853, 3.67, 23.559], [1.984, 7.189, 19.817], [1.785, 0.173, 22.035], [9.7, 5.42, 23.131], [4.407, 1.55, 17.575], [9.728, 3.707, 19.268], [7.035, 7.173, 22.027], [1.237, 9.212, 14.181], [3.232, 5.4, 19.388], [9.763, 1.62, 17.707], [1.634, 7.122, 16.186], [3.194, 1.919, 21.554], [8.564, 5.48, 19.399], [5.916, 1.923, 21.74], [8.625, 1.86, 19.45], [1.999, 0.244, 19.758], [9.795, 0.115, 19.699], [7.013, 3.323, 15.285], [1.799, 2.214, 17.911], [1.997, 8.897, 17.912], [7.964, 8.904, 15.979], [6.059, 3.578, 13.833], [3.006, 5.905, 16.119], [1.69, 0.253, 16.295], [4.134, 5.978, 17.54], [6.24, 3.622, 18.61], [9.436, 0.089, 15.018], [7.086, 10.112, 10.585], [7.079, 2.146, 18.022], [3.628, 0.15, 14.619], [8.346, 1.79, 15.96], [8.128, 5.129, 15.819], [6.854, 0.154, 16.253], [3.045, 2.071, 16.0], [5.582, 6.832, 14.735], [9.342, 8.321, 14.01]]}, "run_times": ["melt and quench of 2 cells with the learned potential PET-MAD, 64 runs (164 atoms): 1,967 to 5,320 s each on 4 vCPUs (AMD EPYC, Intel Xeon).", "r²SCAN relaxation, 128 runs (164 atoms): 101 to 835 s each on 16 vCPUs (AMD EPYC, Intel Xeon).", "HSE06 single point, 4 runs (164 atoms): 487 to 615 s each on 16 vCPUs (AMD EPYC)."]}